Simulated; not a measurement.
{"material": "amorphous SiO₂/largely crystalline HfO₂ with an oxide layer of 75% Lu and 25% Ti", "family": "dipole layers between amorphous silica and largely crystalline hafnia", "design": {"dopant": "Lu", "codopant": "Ti", "share": 25}, "added_cations_1e14_per_cm2": {"Lu": 5.44, "Ti": 1.81}, "method": "Learned potentials made this structure. NEP89 quenched the two films, and PET-MAD relaxed them, and then, with every mass set to 25 u, melted the middle of the stack at 5000 K, held it at 3200 K for 4.5 ps, cooled it to 1400 K in 9 ps and then to 100 K, and relaxed it. r²SCAN at 500 eV (PAW, Γ point, dipole correction) then relaxed it for up to 12 steps, towards 0.12 eV/Å. Atoms tagged 0 stayed where the potentials put them, and those tagged 2 moved as one body. The undoped stacks' and crystalline oxides' values were calculated beforehand in the DFT code, with the same PAW files. A threshold shift is the vacuum step of a blank, which is the same stack with a layer of HfO₂, less this stack's.", "check_against_measurements": "This method missed its check: for six elements, differences between mean shifts were 0.32 V off, where 0.25 was allowed and predicting no change gives 0.44. That supports a large change's direction, and not its size. The other quantities are unchecked. No measured shift was compared for Lu. Measured with Ti alone, in other stacks: about +0.25 V for 1 nm of its oxide (Maeng et al., Applied Physics Letters 96, 082905, 2010).", "limits": "There is no silicon channel, gate metal or fixed charge, and the layer was put at the interface by hand. The potentials have no explicit long-range electrostatics. PET-MAD's energies favour large dipoles more than r²SCAN's do, so it probably exaggerates differences between layers. The slab's free faces can set its gap. The melt's height is fixed by an assumed volume for each oxide, which the added thickness mostly repeats.", "note": "This is one small glass. Its step scatters from glass to glass by 0.6 to 1.2 V, depending on the layer, so only the mean of many is a prediction. A state's shares are as the DFT code divides it among the atoms, and another division would give other shares.", "zero_of_the_shifts": "The blank only adds HfO₂ to HfO₂, which should shift nothing, yet its vacuum step lies 0.26 ± 0.05 V from that of the stack with no layer, for an unknown cause. So the zero of these shifts is unsure by about that much, and those from the blank were mostly more negative than the measured ones. This layer's mean shift is negative from the blank and positive from the stack with no layer, so the calculation doesn't show which way it moves a threshold.", "threshold_shift_of_all_cells_V": {"mean": -0.221, "standard_error": 0.071, "cells": 128, "mean_from_the_stack_with_no_layer": 0.044}, "r2SCAN": {"vacuum_step_hafnia_less_silica_eV": -1.46, "slab_gap_eV": 3.962, "highest_filled_state_shares": {"Si": 0.01, "O": 0.93, "Hf": 0.0, "Lu": 0.04, "Ti": 0.03}, "lowest_empty_state_shares": {"Si": 0.0, "O": 0.4, "Hf": 0.6, "Lu": 0.0, "Ti": 0.0}, "threshold_shift_V": -0.048, "largest_force_left_eV_per_angstrom": 0.101, "dopants": {"Lu": {"effective_coordination_number": 5.41, "oxygen_bond_angstrom": 2.231, "share_of_its_oxygens_on_Si": 0.57, "share_of_its_oxygens_on_Hf": 0.29}, "Ti": {"effective_coordination_number": 3.88, "oxygen_bond_angstrom": 1.827, "share_of_its_oxygens_on_Si": 0.56, "share_of_its_oxygens_on_Hf": 0.0}}, "Si_O_Si_bridges": 40, "oxygens_on_one_Si": 16, "O_O_bonds": 0}, "structure_from_the_learned_potentials": {"cell_angstrom": [10.5, 10.5, 29.0], "elements": "Si O O O O O O Si O Si O O Si O Si Si O O O O O O O Si O Si Si Si O Si O O Si O Si O O O Si Si O O O O O O Si Si O O O O O O Si Si O O O O O Si Si O O O O Si O Si O Si O Hf Hf O Hf Hf Hf O O Hf Hf O O Hf Hf O Hf O O O O O O O Hf O Hf Hf O O O Hf O O O O O O Hf O O Hf O O O Hf O O O Hf O O O Hf O Hf O O O O O O O Hf Hf O Hf Hf O O O O O O Lu Lu O Lu O O Ti Lu O Lu O O O Ti Lu O O O O", "tags": "000101010101000101100110101010011100000101101001111000110010110010111110122221212221221211212122211112212211221111111222222112211121212112212111111111111111111111111", "positions_angstrom": [[4.192, 7.309, 6.231], [10.113, 2.678, 6.907], [5.676, 0.878, 5.109], [4.123, 5.021, 12.1], [7.445, 2.252, 6.614], [6.12, 8.52, 12.677], [2.158, 2.069, 6.385], [4.971, 8.864, 11.636], [2.629, 6.923, 6.003], [7.828, 5.785, 15.599], [1.363, 6.406, 8.331], [1.245, 4.243, 13.41], [7.486, 5.762, 8.565], [6.693, 7.176, 8.452], [5.198, 10.013, 5.928], [8.391, 0.318, 9.742], [8.448, 8.192, 6.364], [7.646, 5.092, 10.008], [8.811, 4.12, 12.315], [10.499, 6.681, 5.964], [5.989, 3.708, 5.241], [3.338, 3.084, 10.598], [0.305, 7.943, 10.412], [3.377, 1.341, 7.181], [0.945, 9.851, 12.209], [1.363, 6.176, 6.704], [0.245, 0.815, 11.658], [5.959, 2.256, 5.991], [4.765, 10.479, 11.776], [1.162, 3.162, 7.067], [6.44, 9.789, 6.949], [10.186, 5.416, 10.376], [0.8, 6.462, 9.883], [1.302, 1.686, 10.832], [8.837, 1.728, 7.212], [5.156, 6.067, 5.871], [8.263, 9.516, 8.767], [6.666, 4.734, 7.611], [5.213, 7.354, 9.069], [2.414, 6.28, 16.67], [4.788, 8.552, 5.325], [5.667, 2.562, 11.392], [4.667, 6.036, 9.801], [4.737, 2.256, 7.091], [7.142, 0.5, 10.74], [1.644, 3.34, 8.622], [6.424, 5.077, 6.017], [6.077, 1.039, 11.846], [6.694, 1.085, 13.347], [4.2, 2.889, 13.403], [2.515, 5.538, 15.261], [8.926, 6.031, 7.882], [8.643, 1.626, 8.819], [3.774, 10.405, 6.597], [4.31, 3.342, 11.875], [8.756, 5.265, 11.223], [4.245, 7.67, 7.828], [7.83, 5.786, 5.516], [5.273, 8.603, 10.071], [1.404, 4.589, 6.38], [0.258, 7.326, 12.982], [10.365, 8.488, 11.903], [8.938, 6.659, 6.371], [8.978, 0.225, 6.599], [9.769, 0.199, 10.547], [2.813, 1.052, 8.678], [2.132, 6.09, 10.83], [2.28, 2.264, 9.69], [10.09, 1.483, 12.962], [3.728, 6.2, 11.071], [8.319, 6.68, 11.885], [8.029, 9.513, 7.157], [8.311, 8.61, 14.726], [9.529, 1.48, 23.465], [4.281, 9.313, 22.364], [0.782, 7.874, 23.888], [6.03, 1.478, 23.465], [2.538, 0.666, 19.661], [9.529, 6.729, 23.464], [4.251, 9.514, 20.274], [2.531, 8.197, 22.071], [7.779, 9.316, 22.367], [2.53, 6.726, 23.461], [6.112, 1.734, 16.858], [0.777, 5.434, 23.83], [0.78, 4.063, 22.362], [9.353, 5.341, 19.736], [7.775, 5.436, 23.837], [4.091, 8.281, 18.593], [4.207, 4.148, 20.187], [7.781, 2.628, 23.891], [2.284, 5.065, 17.811], [6.03, 2.949, 22.075], [9.354, 4.193, 18.092], [7.781, 7.878, 23.891], [4.279, 7.875, 23.889], [7.779, 4.066, 22.365], [6.194, 3.919, 18.267], [7.971, 8.084, 18.434], [6.124, 0.087, 19.76], [7.889, 9.478, 20.206], [2.53, 2.946, 22.07], [4.278, 2.625, 23.889], [4.629, 2.735, 17.848], [7.775, 0.187, 23.839], [9.518, 0.227, 21.88], [4.574, 1.325, 19.373], [0.72, 1.636, 19.758], [0.782, 2.625, 23.889], [2.526, 0.222, 21.879], [2.683, 5.475, 19.764], [7.595, 1.373, 19.177], [2.244, 7.382, 19.421], [0.671, 3.047, 17.993], [0.802, 4.524, 20.057], [2.516, 9.74, 18.226], [0.708, 9.644, 20.198], [0.781, 9.313, 22.363], [9.529, 8.201, 22.076], [6.025, 0.226, 21.879], [0.777, 0.184, 23.832], [4.28, 4.064, 22.362], [2.527, 5.472, 21.878], [6.947, 6.354, 14.348], [7.499, 6.573, 19.619], [6.03, 6.726, 23.464], [6.024, 5.475, 21.877], [6.058, 5.172, 19.794], [9.678, 1.665, 17.826], [9.503, 9.488, 18.084], [4.28, 0.184, 23.835], [6.048, 9.04, 18.348], [6.031, 8.2, 22.076], [2.59, 2.265, 18.219], [9.518, 5.476, 21.878], [7.936, 2.671, 17.352], [9.499, 0.485, 19.557], [9.53, 2.951, 22.076], [2.53, 1.477, 23.462], [0.804, 8.473, 18.534], [4.28, 5.433, 23.834], [1.048, 7.236, 16.838], [7.802, 4.166, 20.344], [9.854, 7.158, 19.079], [2.091, 8.265, 14.443], [3.659, 7.262, 16.95], [9.838, 3.664, 14.119], [6.009, 2.653, 14.865], [4.604, 6.558, 19.464], [8.676, 0.246, 14.172], [8.322, 2.035, 15.389], [8.957, 9.116, 12.367], [1.635, 9.981, 14.156], [2.474, 3.094, 14.824], [3.813, 7.644, 11.89], [2.047, 6.203, 13.359], [2.526, 0.922, 14.548], [9.384, 5.685, 15.051], [7.292, 4.263, 15.884], [7.611, 7.694, 13.258], [10.279, 7.764, 15.136], [0.056, 9.946, 15.031], [0.687, 3.133, 16.033], [7.86, 6.849, 16.86], [4.24, 3.271, 16.009]]}, "structure_after_r2SCAN": {"cell_angstrom": [10.5, 10.5, 29.0], "elements": "Si O O O O O O Si O Si O O Si O Si Si O O O O O O O Si O Si Si Si O Si O O Si O Si O O O Si Si O O O O O O Si Si O O O O O O Si Si O O O O O Si Si O O O O Si O Si O Si O Hf Hf O Hf Hf Hf O O Hf Hf O O Hf Hf O Hf O O O O O O O Hf O Hf Hf O O O Hf O O O O O O Hf O O Hf O O O Hf O O O Hf O O O Hf O Hf O O O O O O O Hf Hf O Hf Hf O O O O O O Lu Lu O Lu O O Ti Lu O Lu O O O Ti Lu O O O O", "tags": "000101010101000101100110101010011100000101101001111000110010110010111110122221212221221211212122211112212211221111111222222112211121212112212111111111111111111111111", "positions_angstrom": [[4.192, 7.309, 6.231], [10.113, 2.678, 6.907], [5.676, 0.878, 5.109], [4.141, 4.943, 12.075], [7.445, 2.252, 6.614], [6.177, 8.361, 12.64], [2.158, 2.069, 6.385], [5.019, 8.79, 11.639], [2.629, 6.923, 6.003], [7.932, 5.457, 15.464], [1.363, 6.406, 8.331], [1.265, 3.896, 13.33], [7.486, 5.762, 8.565], [6.693, 7.176, 8.452], [5.198, 10.013, 5.928], [8.43, 0.304, 9.732], [8.448, 8.192, 6.364], [7.662, 5.035, 9.98], [8.85, 3.883, 12.21], [10.499, 6.681, 5.964], [5.989, 3.708, 5.241], [3.371, 3.038, 10.573], [0.28, 7.804, 10.382], [3.377, 1.341, 7.181], [1.001, 9.659, 12.144], [1.363, 6.176, 6.704], [0.325, 0.647, 11.627], [5.959, 2.256, 5.991], [4.821, 10.401, 11.81], [1.162, 3.162, 7.067], [6.44, 9.789, 6.949], [10.234, 5.247, 10.329], [0.811, 6.345, 9.871], [1.37, 1.578, 10.844], [8.837, 1.728, 7.212], [5.156, 6.067, 5.871], [8.263, 9.516, 8.767], [6.666, 4.734, 7.611], [5.213, 7.354, 9.069], [2.535, 5.799, 16.577], [4.788, 8.552, 5.325], [5.716, 2.482, 11.351], [4.687, 6.014, 9.783], [4.737, 2.256, 7.091], [7.181, 0.433, 10.724], [1.644, 3.34, 8.622], [6.424, 5.077, 6.017], [6.121, 0.959, 11.822], [6.781, 0.952, 13.3], [4.262, 2.761, 13.348], [2.643, 5.095, 15.155], [8.926, 6.031, 7.882], [8.643, 1.626, 8.819], [3.774, 10.405, 6.597], [4.362, 3.263, 11.837], [8.802, 5.083, 11.174], [4.245, 7.67, 7.828], [7.83, 5.786, 5.516], [5.293, 8.602, 10.06], [1.404, 4.589, 6.38], [0.309, 7.149, 12.952], [10.395, 8.309, 11.89], [8.938, 6.659, 6.371], [8.978, 0.225, 6.599], [9.816, 0.132, 10.505], [2.813, 1.052, 8.678], [2.156, 5.991, 10.813], [2.278, 2.243, 9.688], [10.157, 1.264, 12.951], [3.75, 6.149, 11.057], [8.425, 6.486, 11.896], [8.029, 9.513, 7.157], [8.367, 8.351, 14.695], [9.694, 0.936, 23.366], [4.446, 8.769, 22.265], [0.947, 7.33, 23.789], [6.195, 0.934, 23.366], [2.676, 0.136, 19.569], [9.694, 6.185, 23.364], [4.414, 8.975, 20.186], [2.696, 7.652, 21.972], [7.944, 8.772, 22.268], [2.695, 6.182, 23.362], [6.213, 1.316, 16.775], [0.942, 4.889, 23.731], [0.945, 3.518, 22.263], [9.509, 4.83, 19.645], [7.94, 4.892, 23.738], [4.258, 7.76, 18.496], [4.374, 3.599, 20.052], [7.946, 2.084, 23.792], [2.412, 4.579, 17.717], [6.195, 2.404, 21.976], [9.491, 3.714, 17.998], [7.946, 7.333, 23.792], [4.444, 7.33, 23.79], [7.943, 3.522, 22.266], [6.362, 3.446, 18.16], [8.145, 7.604, 18.374], [6.265, -0.437, 19.664], [8.052, 8.959, 20.115], [2.695, 2.402, 21.971], [4.443, 2.081, 23.79], [4.742, 2.272, 17.818], [7.94, -0.357, 23.74], [9.683, -0.317, 21.781], [4.717, 0.789, 19.277], [0.854, 1.1, 19.692], [0.947, 2.08, 23.79], [2.69, -0.322, 21.78], [2.842, 4.952, 19.663], [7.729, 0.847, 19.089], [2.406, 6.854, 19.358], [0.799, 2.548, 17.912], [0.956, 3.989, 19.958], [2.674, 9.209, 18.14], [0.876, 9.118, 20.119], [0.945, 8.768, 22.264], [9.694, 7.657, 21.977], [6.19, -0.318, 21.78], [0.942, -0.36, 23.733], [4.445, 3.52, 22.263], [2.691, 4.928, 21.779], [7.003, 6.092, 14.281], [7.661, 6.046, 19.495], [6.195, 6.182, 23.365], [6.189, 4.931, 21.778], [6.222, 4.664, 19.698], [9.801, 1.177, 17.763], [9.695, 8.976, 17.975], [4.445, -0.361, 23.736], [6.207, 8.523, 18.266], [6.196, 7.655, 21.977], [2.708, 1.748, 18.166], [9.682, 4.932, 21.779], [8.062, 2.21, 17.3], [9.652, -0.031, 19.462], [9.694, 2.406, 21.977], [2.695, 0.933, 23.363], [0.974, 7.943, 18.475], [4.444, 4.888, 23.735], [1.171, 6.75, 16.751], [7.961, 3.641, 20.248], [10.012, 6.66, 19.035], [2.164, 7.92, 14.451], [3.799, 6.751, 16.871], [9.863, 3.326, 14.021], [6.077, 2.388, 14.852], [4.75, 6.029, 19.375], [8.75, -0.048, 14.108], [8.441, 1.698, 15.362], [8.996, 8.96, 12.328], [1.742, 9.633, 14.092], [2.548, 2.732, 14.749], [3.844, 7.593, 11.846], [2.039, 5.839, 13.305], [2.678, 0.556, 14.473], [9.479, 5.389, 14.892], [7.394, 3.945, 15.747], [7.644, 7.472, 13.233], [10.345, 7.48, 15.13], [0.144, 9.647, 14.929], [0.781, 2.72, 15.969], [8.048, 6.484, 16.744], [4.287, 2.849, 16.008]]}, "run_times": ["melt and quench of 2 cells with the learned potential PET-MAD, 64 runs (165 atoms): 2,186 to 5,502 s each on 4 vCPUs (AMD EPYC, Intel Xeon).", "r²SCAN relaxation, 128 runs (165 atoms): 105 to 862 s each on 16 vCPUs (AMD EPYC, Intel Xeon).", "HSE06 single point, 4 runs (165 atoms): 472 to 562 s each on 16 vCPUs (AMD EPYC)."]}